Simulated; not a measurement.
{"formula": "BaLaAgTeSe2", "space_group": "Cmcm", "property": "relaxed structure and formation energy", "method": {"name": "r²SCAN+rVV10", "program": "dft", "known_error": "On compounds with a large volume per atom in our tests, it missed measured formation enthalpies by 0.06 eV per atom and volumes by 1.7% on average. Its competing phases and elements may have used any of our builds. Put on one zero, their energies agreed within 0.13 meV per atom in nine of ten, but about one magnetic run in fifty ended in another state."}, "notes": ["A learned potential took the relaxation's first steps, and DFT finished it. No distortion of lower symmetry was looked for, except any that an order of spins or orbitals brings, so the crystal may be unstable against one.", "The values with spin–orbit coupling rest on a further run, with no atom moved. All the others leave it out.", "The hull is built from a list of measured and predicted phases of these elements, in the same method. Most of those were relaxed by a learned potential and then loosely by DFT, which in a few left the potential's cell as it was.", "In our tests the cohesive energies of 22 transition metals missed by 0.4 eV per atom on average, and a compound carries its elements' errors in proportion.", "Our list of phases has no other structure of this formula, so none was compared.", "r²SCAN+rVV10 puts Cu's and Ag's filled d levels too high, so such a compound's gap is typically 0.6 to 1.1 eV too narrow, and can close.", "With spin–orbit coupling a gap in r²SCAN+rVV10 is usually too narrow, so it needn't be nearer the real one than the gap without."], "caution": "Some of these results are doubtful; see the notes after them.", "structure": {"cell": {"a": 4.412, "b": 14.653, "c": 11.638}, "sites": [["Ag", "4c", 0, 0.4765, 0.25], ["Ba", "4c", 0, 0.7719, 0.25], ["La", "4a", 0, 0, 0], ["Te", "4c", 0, 0.0933, 0.25], ["Se", "8f", 0, 0.3677, 0.0677]], "relaxed_in": "r²SCAN+rVV10", "before_relaxation": {"source": "a calculated one from the Open Quantum Materials Database", "space_group": "Cmcm", "cell": {"a": 4.434, "b": 14.843, "c": 11.708}, "sites": [["Ag", "4c", 0, 0.4768, 0.25], ["Ba", "4c", 0, 0.7728, 0.25], ["La", "4a", 0, 0, 0], ["Te", "4c", 0, 0.0936, 0.25], ["Se", "8f", 0, 0.3691, 0.067]]}}, "values": {"formation_energy_eV_per_atom": -1.732, "energy_above_hull_meV_per_atom": 40, "cohesive_energy_eV_per_atom": 4.65, "band_gap_eV": 1.58, "gap_is_direct": false, "least_direct_gap_eV": 1.71, "density_g_per_cm3": 5.91, "volume_Å3_per_atom": 31.35, "magnetic_order": "none", "formation_energy_with_spin_orbit_eV_per_atom": -1.73, "band_gap_with_spin_orbit_eV": 1.47, "least_direct_gap_with_spin_orbit_eV": 1.58, "dimensions_of_bonding": 3, "is_polar": false, "nearest_neighbours_Å": {"Ag–Se": 2.65, "Ag–Te": 2.79, "La–Se": 3.04, "Ba–Se": 3.37}, "neighbours": {"Ag": "2 Se at 2.65 Å and 2 Te at 2.79 Å [AgSe₂Te₂ tetrahedron, angles 104 to 112°]", "Ba": "6 Se (4 at 3.37 and 2 at 4.23 Å), 2 Te at 3.42 Å and 2 Ag at 3.72 Å", "La": "4 Se at 3.04 Å and 2 Te at 3.21 Å [LaSe₄Te₂ octahedron, angles 87 to 93°]", "Te": "2 Ag at 2.79 Å (104° apart), 2 La at 3.21 Å and 2 Ba at 3.42 Å", "Se": "1 Ag at 2.65 Å, 2 La at 3.04 Å and 3 Ba (2 at 3.37 and 1 at 4.23 Å)"}, "shortest_distances_of_other_pairs_Å": {"Ag–La": 3.67}, "lowest_mixture_of_other_formulas": [{"formula": "BaLa2Se4", "space_group": "I-42d", "share_of_atoms": 0.583, "formation_energy_eV_per_atom": -2.383, "structure_is_from": "the Materials Project"}, {"formula": "BaAg2Te2", "space_group": "Pnma", "share_of_atoms": 0.417, "formation_energy_eV_per_atom": -0.917, "structure_is_from": "the Materials Project"}], "energy_above_that_mixture_meV_per_atom": 40}, "notes_on_the_results": {"notes": ["In a separate calculation of its elastic constants at 0 K, a strain lowered the structure's energy, so it came out mechanically unstable. These values are for it undistorted.", "Through its 2 Te and 2 Se, Ag shares edges with 3 Ba and 4 La, and corners with 2 Ag (Ag–Te–Ag 104°) and 4 Ba. Through its 2 Te and 6 Se, Ba shares faces with 2 Ba, edges with 3 Ag, 4 Ba and 6 La, and corners with 4 Ag and 4 La. Through its 2 Te and 4 Se, La shares edges with 4 Ag, 6 Ba and 2 La, and corners with 4 Ba and 2 La (La–Te–La 130°).", "The formation energy is relative to fcc Ag, bcc Ba, double hcp La, trigonal Te and trigonal Se.", "No moments survive from a start with parallel spins.", "The band gap is indirect, from Γ to the zone-boundary point k = (0, 1, 0). The least direct gap lies at the zone-boundary point k = (0, 1, 0). Here k is in the reciprocal axes of the conventional cell."]}, "run_times": {"relaxation_and_ground_state": ["The learned potential PET-MAD, first guess at the structure, which DFT may not use (12 atoms): 15 s on 4 vCPUs (AMD EPYC).", "r²SCAN+rVV10 single point, 3 runs (12 atoms): from 14 s (24 k-points) to 41 s (24 k-points, spin-polarised) on 4 vCPUs (AMD EPYC), summing to 80 s.", "r²SCAN+rVV10 relaxation (12 atoms, 24 k-points, 6 steps): 28 s on 4 vCPUs (AMD EPYC).", "r²SCAN+rVV10 single point with band energies (12 atoms, 24 k-points, bands at 56 k-points): 10 s on 16 vCPUs (AMD EPYC).", "r²SCAN+rVV10 single point with band energies (12 atoms, 24 k-points, bands at 8 k-points): 24 s on 4 vCPUs (AMD EPYC).", "r²SCAN+rVV10+SOC single point with band energies, 2 runs (12 atoms, 24 k-points): 20 s (bands at 12 k-points) and 31 s (with a search for the band edges over many further k-points) on 16 vCPUs (AMD EPYC).", "Together these used 26 vCPU-minutes."]}}